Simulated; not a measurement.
{"series": "Scattering at Ru(11-20), with one point defect in a cell", "what_changes": "the defect", "about": "These values are gathered from the members' own records, and the series may have further members that aren't given here. A pair of members is compared in the methods that have both. The methods disagree on it if two put it in opposite orders, each by more than any stated margin, and it's otherwise too close to tell if one is within that margin. Signs are counted likewise. A percentage is null where the mean size is within the margin. Agreement between methods doesn't show that they're right.", "quantities": [{"quantity": "drift_lost", "methods_and_checks": ["Plane-wave PAW DFT in the DFT code gave the probabilities with which the face reflects each Bloch state at the Fermi level of a half-infinite crystal into each other one. Boltzmann's equation then gave what that costs a current along the face, with the crystal's own band velocities and one mean free path for all states. Nothing is fitted. Structures were relaxed in r²SCAN (with rVV10 under a sheet), in cells about 1 nm wide, but for steps and ordered layers. A learned potential first relaxed any defects and roughness, and annealed or melted any cover that was laid at random, which may have ordered. All methods share those structures. Faces and their endings were chosen by their geometry, and not by their energies. drift_lost is 0 for a face that keeps every electron's velocity along it, and 1 for a diffuse one, and it passes 1 where electrons are turned back. One minus it is the specularity that gives a thick film the same resistivity under Fuchs' boundary condition on this crystal's own Fermi surface. That isn't the one that the free-electron formula would fit, nor the share that keeps its wavevector. The added resistivity times the thickness is for one such face on a film that is much thicker than the mean free path, and doesn't depend on that path. Both are means over the current's directions in the face, unless one is named. A point defect's cross-section is the rise in drift_lost over the flat bare face's, times the area for each defect. The atoms are frozen. Left out are roughness on scales beyond the cell, any conduction by surface states or by a covering layer itself, collisions while an electron lingers at the face, and a thin film's own quantised bands. This method missed its lab check. The main method differed from 14 measured rises in resistivity of thin single-crystal films, of 6 elemental metals, by a factor of 1.8 on average (all too low), with a guessed roughness or cover and the other face diffuse. In the one magnet it was over fourfold too low. It differed from 12 measured effects of covering or roughening a face by a factor of 2.0 on average, and on differences between one metal's covers did hardly better than predicting none. Nearly all of those measurements are from one laboratory. No compound has a firm check. Earlier calculations of scattering at faces missed too. For adsorbates in eight small cells, a cutoff of 570 eV, a thicker slab and a denser self-consistent mesh each moved drift_lost by at most 1.5%, four times the summed k-points by at most 3% (but one bare face's by 7%), and a deeper and finer relaxation by at most 6%. Cells 1.5 times as wide moved it by at most 3% for four rough faces and by +13% for an oxidised one, and raised four lone adsorbates' cross-sections by 0 to 23%. A smearing of 0.2 eV can itself change a face's reflections. Quantum wave packets, in tight-binding models fitted to DFT, were run on wide unrelaxed films 4 to 10 nm thick, with a lifetime of 15 fs. Their rise over the bulk's resistivity was the following multiple of this model's for the same finite film: 1.07 to 1.4 for rough Cu(111) and Cu(100), 1.4 to 1.6 for rough Rh(111), 1.6 to 2.4 for rough Mo(100), 0.8 to 0.9 for flat Cu(111), 1.2 to 1.3 for flat Rh(111), and 1.6 to 1.9 for flat Mo(100). On flat Cu(100) they gave a rise of 2 to 4%, where this model gives under 0.5%."], "members": [{"member": "flat and bare", "r²SCAN": 0.628, "PBEsol": 0.617, "LAK": 0.645}, {"member": "one adsorbed Al in the cell", "note": "It has one in each 80 Å².", "r²SCAN": 0.713, "PBEsol": 0.704, "LAK": 0.722}, {"member": "one adsorbed C in the cell", "note": "It has one in each 80 Å².", "r²SCAN": 0.716, "PBEsol": 0.708, "LAK": 0.724}, {"member": "one adsorbed Cl in the cell", "note": "It has one in each 80 Å².", "r²SCAN": 0.733, "PBEsol": 0.723, "LAK": 0.744}, {"member": "one adsorbed Co in the cell"}, {"member": "one adsorbed F in the cell", "note": "It has one in each 80 Å².", "r²SCAN": 0.72, "PBEsol": 0.709, "LAK": 0.73}, {"member": "one adsorbed H in the cell", "note": "It has one in each 80 Å².", "r²SCAN": 0.683, "PBEsol": 0.669, "LAK": 0.705}, {"member": "one adsorbed N in the cell", "note": "It has one in each 80 Å².", "r²SCAN": 0.791, "PBEsol": 0.783, "LAK": 0.798}, {"member": "one adsorbed O in the cell", "note": "It has one in each 80 Å².", "r²SCAN": 0.724, "PBEsol": 0.714, "LAK": 0.735}, {"member": "one adsorbed Ru in the cell", "note": "It has one in each 80 Å².", "r²SCAN": 0.804, "PBEsol": 0.797, "LAK": 0.806}, {"member": "one adsorbed S in the cell", "note": "It has one in each 80 Å².", "r²SCAN": 0.74, "PBEsol": 0.727, "LAK": 0.755}, {"member": "one adsorbed Si in the cell", "note": "It has one in each 80 Å².", "r²SCAN": 0.748, "PBEsol": 0.74, "LAK": 0.753}, {"member": "one adsorbed Ta in the cell", "note": "It has one in each 80 Å².", "r²SCAN": 0.769, "PBEsol": 0.758, "LAK": 0.781}, {"member": "one adsorbed Ti in the cell", "note": "It has one in each 80 Å².", "r²SCAN": 0.717, "PBEsol": 0.71, "LAK": 0.731}, {"member": "one of its outermost Ru atoms missing from the cell", "note": "It has one in each 80 Å².", "r²SCAN": 0.816, "PBEsol": 0.811, "LAK": 0.823}]}]}